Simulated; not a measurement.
{"formula": "Pt9Zn2Sn", "space_group": "P4/mmm", "property": "Mössbauer parameters", "of": {"nucleus": "119Sn"}, "method": {"name": "r²SCAN", "program": "dft", "known_error": "In our tests its isomer shifts missed 27 measured ones by 0.12 mm/s on average, and its splittings were typically a quarter off, and too large for tin(II)."}, "notes": ["The parameters are for atoms at rest. Velocities are for the γ ray of 23.87 keV. The splitting has the sign of eQVzz, for the excited level's tabulated quadrupole moment Q of −132 mb (Stone, IAEA, INDC(NDS)-0833, 2021).", "The isomer shift is against CaSnO₃ or SnO₂, from the density at the nucleus by a straight line that is fitted to the measured shifts of 27 sites. How well it ranks similar crystals hasn't been tested.", "Spin–orbit coupling is left out, which can move the gradients at and beside Pt and Sn. In our tests it moved some heavy elements' by next to nothing, and Bi's in Bi₂Se₃ by over half."], "values": {"sites": {"Sn": {"isomer_shift_mm_per_s": 1.46, "quadrupole_splitting_mm_per_s": -0.19, "Vzz_1e21_V_per_m2": 2.32, "asymmetry": 0, "Vzz_axis": "along c"}}}, "structure": {"cell": {"a": 3.936, "c": 11.837}, "sites": [["Pt", "1a", 0, 0, 0], ["Pt", "2e", 0, 0.5, 0.5], ["Pt", "2g", 0, 0, 0.3374], ["Pt", "4i", 0, 0.5, 0.1754], ["Zn", "2h", 0.5, 0.5, 0.3389], ["Sn", "1c", 0.5, 0.5, 0]], "relaxed_in": "r²SCAN", "starting_structure": "a calculated one from the Alexandria database"}, "ground_state": {"method": "r²SCAN", "program": "dft", "energy_above_hull_meV_per_atom": 6, "magnetic_order": "none"}, "notes_on_the_results": {"notes": ["At Sn, a coarser mesh of k-points changes the quadrupole splitting by 0.01 mm/s.", "By Löwdin's projections, Sn's valence shell holds 1.47 s and 2.63 p electrons, of which the p orbital along the axis of Vzz holds 0.88 electrons, and the two across it 0.87 each on average. These counts move charge from anions to cations, so they compare only between sites with like neighbours, and to about 0.03 electron. In our tests an imbalance of under 0.2 electron followed the gradient poorly. In a few test crystals an s electron was worth about +3.6 mm/s of shift, and a p electron −0.4."]}, "run_times": {"this_property": ["r²SCAN single point with electric field gradients (12 atoms, 1,014 k-points): 16 s on 16 vCPUs (AMD EPYC).", "r²SCAN single point with electric field gradients (12 atoms, 486 k-points): 33 s on 4 vCPUs (AMD EPYC).", "r²SCAN single point (12 atoms, 486 k-points): 46 s on 4 vCPUs (AMD EPYC).", "Together these used 9.5 vCPU-minutes."]}}